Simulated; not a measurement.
{"formula": "La6WO12", "space_group": "R-3", "property": "Raman spectrum", "method": {"name": "harmonic modes at Γ, from force constants, Born charges and Raman tensors by perturbation theory in r²SCAN, with Placzek's formula for a powder's areas at 532 nm and 300 K, off resonance", "program": "The DFT code, with our own scripts for the modes, their symmetries and their areas", "known_error": "In our tests on 40 insulators, half of 110 measured Raman lines were met within 1.4%, and nine in ten within 7%; the line of largest area was the one that is measured strongest in 8 of 10 crystals (whose spectra we took from memory), and no efficiency was set against a measured one."}, "notes": ["Strongest means of largest area. Widths aren't calculated, and a narrow line may stand taller.", "Only a few kinds of bond are examined in naming a mode's motion, so it may also stretch others.", "The values leave out spin–orbit coupling.", "The remaining notes are on the crystal's structure and ground state.", "In a wide-gap oxide of Ti, V, Nb, Ta, Mo or W, the gap in r²SCAN is typically 0 to 15% below the measured edge of absorption, by our tests."], "caution": "Some of these results are doubtful; see the notes after them.", "values": {"lines_allowed_by_symmetry": 18, "strongest_line_cm-1": 285, "strongest_line_percent_of_area": 17, "strongest_line_efficiency_1e-9_per_cm_per_sr": 150, "total_efficiency_1e-9_per_cm_per_sr": 920, "lines": [{"frequency_cm-1": 85, "symmetry": "Eg", "area_percent_of_strongest": 29, "kinetic_energy_and_motion": "La 95%"}, {"frequency_cm-1": 108, "symmetry": "Ag", "area_percent_of_strongest": 4, "kinetic_energy_and_motion": "La 98%"}, {"frequency_cm-1": 124, "symmetry": "Eg", "area_percent_of_strongest": 13, "kinetic_energy_and_motion": "La 97%"}, {"frequency_cm-1": 127, "symmetry": "Ag", "area_percent_of_strongest": 1, "kinetic_energy_and_motion": "La 98%"}, {"frequency_cm-1": 166, "symmetry": "Ag", "area_percent_of_strongest": "<1", "kinetic_energy_and_motion": "La 73%, O 27%"}, {"frequency_cm-1": 177, "symmetry": "Eg", "area_percent_of_strongest": 39, "kinetic_energy_and_motion": "O 82%, La 18%; turns WO₆ groups"}, {"frequency_cm-1": 208, "symmetry": "Ag", "area_percent_of_strongest": 12, "kinetic_energy_and_motion": "O 73%, La 27%; turns WO₆ groups"}, {"frequency_cm-1": 217, "symmetry": "Eg", "area_percent_of_strongest": 19, "kinetic_energy_and_motion": "La 76%, O 24%"}, {"frequency_cm-1": 285, "symmetry": "Eg", "area_percent_of_strongest": 100, "kinetic_energy_and_motion": "O 95%; stretches La–O"}, {"frequency_cm-1": 288, "symmetry": "Ag", "area_percent_of_strongest": 64, "kinetic_energy_and_motion": "O 99%; stretches La–O"}, {"frequency_cm-1": 310, "symmetry": "Eg", "area_percent_of_strongest": 55, "kinetic_energy_and_motion": "O 93%; stretches La–O"}, {"frequency_cm-1": 365, "symmetry": "Ag", "area_percent_of_strongest": 15, "kinetic_energy_and_motion": "O 98%; stretches La–O"}, {"frequency_cm-1": 395, "symmetry": "Ag", "area_percent_of_strongest": 52, "kinetic_energy_and_motion": "O 100%; bends WO₆ groups"}, {"frequency_cm-1": 409, "symmetry": "Eg", "area_percent_of_strongest": 59, "kinetic_energy_and_motion": "O 99%; bends WO₆ groups"}, {"frequency_cm-1": 439, "symmetry": "Ag", "area_percent_of_strongest": 13, "kinetic_energy_and_motion": "O 99%; stretches La–O"}, {"frequency_cm-1": 502, "symmetry": "Eg", "area_percent_of_strongest": 31, "kinetic_energy_and_motion": "O 100%; stretches La–O"}, {"frequency_cm-1": 584, "symmetry": "Eg", "area_percent_of_strongest": 5, "kinetic_energy_and_motion": "O 99%; stretches La–O"}, {"frequency_cm-1": 759, "symmetry": "Ag", "area_percent_of_strongest": 93, "kinetic_energy_and_motion": "O 100%; stretches W–O symmetrically"}], "optical_modes_by_where_symmetry_allows_them": {"Raman": "9Ag + 9Eg", "infrared": "9Au + 9Eu"}, "mean_electronic_permittivity": 4.38}, "structure": {"cell": {"a": 10.305, "c": 9.935}, "sites": [["La", "18f", 0.0477, 0.7916, 0.6487], ["W", "3a", 0, 0, 0], ["O", "18f", 0.0372, 0.8095, 0.4045], ["O", "18f", 0.04, 0.8649, 0.8937]], "relaxed_in": "r²SCAN", "starting_structure": "a calculated one from the Alexandria database"}, "ground_state": {"method": "r²SCAN", "program": "dft", "energy_above_hull_meV_per_atom": 0, "magnetic_order": "none"}, "notes_on_the_results": {"notes": ["The line at 759 cm⁻¹ is 93% as strong as the strongest, so a small error could make them change places.", "For the three strongest lines, the sites with at least 15% of the kinetic energy are: O1 (88%) in the Eg line at 285 cm⁻¹; O2 (100%) in the Ag line at 759 cm⁻¹; O1 (97%) in the Ag line at 288 cm⁻¹. An element's sites are numbered in the structure's order.", "A separate calculation of its harmonic spectrum, by frozen waves, found no imaginary mode at its own wavevectors."]}, "run_times": {"this_property": ["r²SCAN DFPT Γ-point phonons, permittivity and Born charges with their ground state (19 atoms, 54 k-points, further k-points of its own for the field's response): 55 s on 16 vCPUs (AMD EPYC).", "r²SCAN DFPT Raman tensors and χ⁽²⁾ with their ground state (19 atoms, 3×3×3 k-mesh, further k-points of its own for the field's response): 60 s on 16 vCPUs (AMD EPYC).", "Together these used 31 vCPU-minutes."]}}